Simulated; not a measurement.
{"formula": "LaNpO2Cl2", "space_group": "P4mm", "property": "magnetic ground state among collinear orders", "method": {"name": "r²SCAN", "program": "dft", "known_error": "On compounds of Ce, Yb and the actinides in our tests, it told rightly whether a magnet has a net moment or is an antiferromagnet in 29 of 41, and gave moments to 30 of 43 that have no magnetic order."}, "notes": ["The moments are spins alone, and a site's is that within a sphere whose radius is about 0.4 of its atom's shortest bond.", "The values with spin–orbit coupling rest on a further run, with no atom moved and the spins started along c. All the others leave it out. A small change in an actinide's spin doesn't show that the coupling matters little.", "A partly filled 5f shell has several states in r²SCAN, and a calculation can end in one that is up to 0.1 eV per atom above the lowest, with another gap and another ranking of the magnetic orders.", "The moments on neptunium are the spins alone, without the orbital moment, which opposes the spin and is usually as large or larger. The real moments on neptunium, and their order, may be quite different, or they may vanish.", "r²SCAN puts the filled 5f levels of neptunium too high and the empty ones too low, so the real gap may be much wider than r²SCAN's, as it was by 1.5 to 2 eV in our tests of three dioxides.", "With spin–orbit coupling a gap in r²SCAN is usually too narrow, so it needn't be nearer the real one than the gap without."], "caution": "Some of these results are doubtful; see the notes after them.", "values": {"magnetic_order": "antiferromagnetic", "kind_of_order_is_decided_in_this_method": true, "net_moment_μB_per_formula_unit": 0.0, "site_moments_μB": {"Np": [3.38, -3.38]}, "with_spin_orbit": {"sizes_of_spin_moments_μB": {"Np": 3.24}}, "without_it_on_the_same_k_points": {"sizes_of_spin_moments_μB": {"Np": 3.38}}, "list_of_orders_from_another_structure_or_filling": [{"order": "the ground state's order (spins opposed in half of the Np–Np pairs at 4.07 Å, all at 5.75 Å and none at 6.88 Å)", "energy_meV_per_magnetic_atom": -439}, {"order": "spins opposed in half of the Np–Np pairs at 4.07 Å, all at 5.75 Å and all at 6.88 Å", "energy_meV_per_magnetic_atom": -439}, {"order": "parallel spins", "energy_meV_per_magnetic_atom": 0}, {"order": "spins opposed in none of the Np–Np pairs at 4.07 Å, none at 5.75 Å and all at 6.88 Å", "energy_meV_per_magnetic_atom": 0.6}, {"order": "spins opposed in all of the Np–Np pairs at 4.07 Å, none at 5.75 Å and all at 6.88 Å", "energy_meV_per_magnetic_atom": 76}]}, "structure": {"cell": {"a": 4.063, "c": 6.92}, "sites": [["La", "1a", 0, 0, 0], ["Np", "1b", 0.5, 0.5, 0.3542], ["O", "2c", 0.5, 0, 0.1798], ["Cl", "1a", 0, 0, 0.5426], ["Cl", "1b", 0.5, 0.5, 0.8063]], "relaxed_in": "r²SCAN", "starting_structure": "a calculated one from the Open Quantum Materials Database"}, "ground_state": {"method": "r²SCAN", "program": "dft", "energy_above_hull_meV_per_atom": 33}, "notes_on_the_results": {"notes": ["By their coarse meshes of k-points, the list's energies can be several meV off.", "Spins are opposed in half of the Np–Np pairs at 4.06 Å and in all at 5.75 Å. The spins form alternating (100) layers, 4.1 Å apart.", "This is the lowest state found from ten collinear starts. The list's distances and energies, per Np, are from rougher runs with fewer k-points, on the structure to which parallel spins first relaxed. With the two compared states relaxed and with the full k-points, this state lies 1.0 meV per Np below parallel spins. The list leaves out further states, from +77 up. In the list, the states at 0, +0.6 and +76 are metals.", "Parallel spins gain 419 meV per Np on leaving the crystal's symmetry, under which the electrons share a degenerate level's orbitals equally. That comes from filling some of those orbitals rather than others, together with the distortion, and mostly from the filling if the atoms hardly move. The comparison of the orders allows for it.", "Spin–orbit coupling, which the search of orders leaves out, splits an f shell's levels by itself, so the real crystal may gain nothing by distorting.", "The list is from before parallel spins gained 419 meV per Np, so its differences hold much of that gain, and aren't couplings of the spins.", "A run with spin–orbit coupling can settle in several states, so it was started both afresh and from the saved density of a run without the coupling. The start from the density gives the values with the coupling, since it ended 74 meV per Np atom below the fresh start, which had a gap of 0.53 eV. These starts can't rule out a still lower state. Each run that read the density was on the DFT code, and its time includes a repeat of the run that saved it."]}}